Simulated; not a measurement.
{"formula": "Mn3CoRu2As3", "space_group": "Amm2", "property": "magnetic moments under pressure", "method": {"name": "r²SCAN, from cells of slightly less and more volume with the shape and atoms relaxed, at 0 K", "program": "dft", "known_error": "In our tests of r²SCAN on three strongly magnetic metals, the net moment's fall with pressure was within 12% of the measured one in two of them, but three times too small in YFe₂, and in 29 crystals whose d ln m/d ln V was 1 or more, another meta-GGA found no magnetic order in half, and typically differed by a factor of two in the rest."}, "notes": ["r²SCAN can give V, Cr or Mn moments that are too large, or that the real metal lacks, and may then make it far too soft. In one test, on ten metals in which a third or more of the atoms were of those elements and had at least 1 μB, three bulk moduli were 24 to 43% below the measured ones, and the rest within 18%.", "The remaining notes are on the crystal's structure and ground state.", "r²SCAN puts the magnetic metals Cr, Fe and Co too low in energy beside many of their compounds, so one that has been made can seem unstable, most of all where that element is among its competing phases.", "r²SCAN can give a metal moments that are too large, or that the real one lacks, and can choose the wrong order.", "r²SCAN's large moments on Mn made several metals' volumes over 5% too large in our tests."], "caution": "Some of these results are doubtful; see the notes after them.", "values": {"log_moment_slope_with_log_volume": null, "hydrostatic_bulk_modulus_GPa": 150}, "structure": {"cell": {"a": 3.652, "b": 11.151, "c": 6.273}, "sites": [["Mn", "2a", 0, 0, 0], ["Mn", "4d", 0, 0.2085, 0.3958], ["Co", "2b", 0.5, 0, 0.3357], ["Ru", "4e", 0.5, 0.1275, 0.7174], ["As", "2a", 0, 0, 0.5735], ["As", "4e", 0.5, 0.1616, 0.102]], "relaxed_in": "r²SCAN", "starting_structure": "a calculated one, made by putting other elements into a structure from the Materials Project or the Crystallography Open Database and relaxing it with the learned potential PET-OMat"}, "ground_state": {"method": "r²SCAN", "program": "dft", "energy_above_hull_meV_per_atom": 30, "magnetic_order": "ferromagnetic"}, "notes_on_the_results": {"notes": ["With 2% less and more volume (steps of 0.02 in ln V), and the shape and atoms relaxed, in the same magnetic order, the pressure changes by +3.18 and −2.82 GPa, which is a bulk modulus of 150 GPa. Each 1% of volume changes a by 0.33%, b by 0.28% and c by 0.39%.", "The integral of the spin density's size, which is 1.44 μB per atom, changes by −1.28% when squeezed and by +2.17% when stretched. Those make no single slope, as where the spin state changes. The squeezed side alone gives a d ln m/d ln V of 0.64 and the stretched side 1.08, and neither counts as a result."]}, "run_times": {"this_property": ["r²SCAN relaxation in a fixed cell, 8 runs (9 atoms, 720 k-points, spin-polarised): from 46 s (3 steps) to 81 s (5 steps) on 16 vCPUs (AMD EPYC), summing to 8.1 min."]}}